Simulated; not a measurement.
{"formula": "Rh2PtGa3", "space_group": "P-3m1", "property": "orbital make-up of the electronic states", "method": {"name": "r²SCAN, with Löwdin's projections of the states", "program": "our DFT code", "known_error": "In our tests on 61 crystals, our DFT code and VASP agreed within 0.05 eV on a centre and 1 point on a share nine times in ten, but another choice of orbitals often changes a share by 10 to 60% of itself, and typically moves a centre by 0.1 eV, or by 0.3 for an early metal's d and 0.7 for a metal's p."}, "notes": ["Our DFT code projects the states on free atoms' orbitals, made orthogonal by Löwdin's method, and our own script averages over energy, so counts and shares are approximate.", "A shell's centre is the mean energy of the middle 80% of its filled states, over all its element's atoms, and its marks are the means around their 10% and 90% points. Its count includes its share of the bonds, so a formally empty shell has one too.", "Energies are from the Fermi level, and states are counted down to −12 eV, or −17 for Ga 4s and Ga 4p. A shell may have gaps between its marks, so its centre is a mean and needn't be a level. Weight in a distant band can pull a mark far out, and the centre too.", "Densities of states are of both spins, and are converged to about 5%, except beside narrow peaks and in dips. Those at the Fermi level are averaged over about 0.1 eV, so beside a steep edge they take in its tail.", "The rest of the states lies in shells that aren't named, such as most elements' outer s, or in no orbital, as between the atoms. Most metals' empty p shells aren't projected on, so their neighbours' counts and shares take in part of that weight.", "These states are calculated without spin–orbit coupling, which would split Pt 5d."], "caution": "The crystal's structure or ground state is in some doubt; see the notes after the results.", "values": {"filled_shells": {"Rh 4d": {"electrons_per_atom": 8.4, "centre_eV": -3.07, "lower_mark_eV": -5.7, "upper_mark_eV": -1.4}, "Pt 5d": {"electrons_per_atom": 9.0, "centre_eV": -4.4, "lower_mark_eV": -6.7, "upper_mark_eV": -2.2}, "Ga 4s": {"electrons_per_atom": 1.0, "centre_eV": -8.27, "lower_mark_eV": -10.6, "upper_mark_eV": -3.8}, "Ga 4p": {"electrons_per_atom": 2.1, "centre_eV": -5.07, "lower_mark_eV": -9.2, "upper_mark_eV": -1.6}}, "states_at_the_fermi_level_per_eV_per_atom": 0.7, "mean_states_per_eV_per_atom_in_ranges_from_the_fermi_level": {"−1.5 to 0 eV": 0.31, "−0.3 to 0 eV": 0.59, "0 to 0.3 eV": 0.63, "0 to 1.5 eV": 0.41}, "shares_at_the_fermi_level_percent": {"Rh 4d": 51, "Ga 4p": 20, "Pt 5d": 15, "Ga 4s": 8, "the rest": 6}, "states_at_the_fermi_level_per_eV_per_atom_of_its_element": {"Rh 4d": 1.06, "Pt 5d": 0.61, "Ga 4s": 0.11, "Ga 4p": 0.29}}, "structure": {"cell": {"a": 4.289, "c": 10.535}, "sites": [["Rh", "1a", 0, 0, 0], ["Rh", "1b", 0, 0, 0.5], ["Rh", "2d", "1/3", "2/3", 0.1645], ["Pt", "2d", "1/3", "2/3", 0.6689], ["Ga", "2c", 0, 0, 0.2462], ["Ga", "2d", "1/3", "2/3", 0.4169], ["Ga", "2d", "1/3", "2/3", 0.9203]], "relaxed_in": "r²SCAN", "starting_structure": "a calculated one from the Alexandria database"}, "ground_state": {"method": "r²SCAN", "program": "our DFT code", "energy_above_hull_meV_per_atom": 101, "magnetic_order": "ferromagnetic", "kind_of_order_is_decided_in_this_method": false}, "notes_on_the_results": {"notes": ["Within 1.5 eV of the Fermi level the density of states, per eV and atom and averaged over about 0.1 eV, is highest (0.70) at the Fermi level. It stays above half of that from −0.33 to +0.83 eV. Within 1.5 eV of the Fermi level it is lowest (0.19) at −0.65 eV.", "The remaining notes are on the crystal's structure and ground state.", "The magnetic order is undecided, since the lowest states are too close to rank with confidence. DFT often gives a metal weak moments that the real one lacks, so this one's may not be real."]}, "run_times": {"this_property": ["Our DFT code, r²SCAN single point with density of states (12 atoms, 400 k-points, 2,268-point k-mesh for the density of states, spin-polarised): 84 s on 16 vCPUs (Intel Xeon)."]}}